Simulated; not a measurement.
{"formula": "KSrZnF6", "space_group": "Imma", "property": "Bader charges", "method": {"name": "r²SCAN, with Bader's analysis of the density", "program": "our DFT code", "known_error": "In our tests on over 100 crystals, our DFT code's and VASP's mean charges of an element differed by 0.01 e in the median, and by about 0.3 e at most, in perchlorates, where our DFT code's match a calculation with all the electrons."}, "notes": ["Sites are numbered by element in the order of the structure's list, and are given only where an element's atoms differ by 0.05 e or more.", "A Bader charge is not an oxidation state: in a salt it's usually smaller, and in an alloy it also counts how the atoms share the space.", "Our own script averages the atoms' charges, and gives any maximum of the density on a bond between two like atoms of a non-metal or metalloid to those atoms.", "The remaining notes are on the crystal's structure and ground state.", "r²SCAN can choose the wrong magnetic order, or give one to a crystal that really has none."], "caution": "The crystal's structure or ground state is in some doubt; see the notes after the results.", "values": {"mean_charges_e": {"K": 0.92, "Sr": 1.73, "Zn": 1.72, "F": -0.73}, "charges_of_unlike_sites_e": {"F1": -0.81, "F2": -0.86, "F3": -0.67}, "mean_basin_volumes_Å3": {"K": 21.0, "Sr": 16.6, "Zn": 7.4, "F": 15.9}}, "structure": {"cell": {"a": 7.638, "b": 7.721, "c": 9.646}, "sites": [["K", "4e", 0, 0.25, 0.5879], ["Sr", "4a", 0, 0, 0], ["Zn", "4c", 0.25, 0.25, 0.25], ["F", "4e", 0, 0.25, 0.1695], ["F", "4e", 0, 0.25, 0.8579], ["F", "16j", 0.2053, 0.0793, 0.383]], "relaxed_in": "r²SCAN", "starting_structure": "a calculated one from the Alexandria database"}, "ground_state": {"method": "r²SCAN", "program": "our DFT code", "energy_above_hull_meV_per_atom": 40, "magnetic_order": "antiferromagnetic"}, "notes_on_the_results": {"notes": ["The remaining notes are on the crystal's structure and ground state.", "Where a spin is spread over several atoms, as here, the gap in r²SCAN was typically about half of HSE06's in our tests."]}, "run_times": {"this_property": ["Our DFT code, r²SCAN single point with Bader charges (18 atoms, 5×5×5 k-mesh, spin-polarised): 16 s on 16 vCPUs (AMD EPYC)."]}}